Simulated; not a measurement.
{"formula": "Y5SnSi2", "space_group": "I4/mcm", "property": "electric field gradients and quadrupole couplings", "method": {"name": "r²SCAN", "program": "dft", "known_error": "These runs use the DFT code's usual PAW data, as the ground state did."}, "notes": ["The gradients are for atoms at rest. Vzz is the tensor's principal value of largest size. A site's number counts its element's sites in the structure's order.", "Spin–orbit coupling is left out, which can move the gradients at and beside Sn. In our tests it moved some heavy elements' by next to nothing, and Bi's in Bi₂Se₃ by over half.", "The gradients are those of the magnetic state, whose order, uneven filling of the orbitals or slight distortion can give a site a gradient or an asymmetry that the structure's symmetry forbids. Where it makes a site's atoms differ, the largest is given."], "caution": "Some of these results are doubtful; see the notes after them.", "values": {"sites": {"Y1": {"Vzz_1e21_V_per_m2": 10.8, "asymmetry": 0.0}, "Y2": {"Vzz_1e21_V_per_m2": -2.33, "asymmetry": 0.08}, "Sn": {"Vzz_1e21_V_per_m2": 0.02}, "Si": {"Vzz_1e21_V_per_m2": 2.21, "asymmetry": 0.44, "Vzz_axis": "at right angles to c (towards a neighbouring Si)"}}}, "structure": {"cell": {"a": 7.795, "c": 13.648}, "sites": [["Y", "4c", 0, 0, 0], ["Y", "16l", 0.1605, 0.6605, 0.14], ["Sn", "4a", 0, 0, 0.25], ["Si", "8h", 0.3595, 0.8595, 0]], "relaxed_in": "r²SCAN", "starting_structure": "a calculated one from the Alexandria database"}, "ground_state": {"method": "r²SCAN", "program": "dft", "energy_above_hull_meV_per_atom": 16, "magnetic_order": "antiferromagnetic", "kind_of_order_is_decided_in_this_method": false}, "notes_on_the_results": {"notes": ["At Y1, Y2 and Sn, a coarser mesh of k-points may change the gradient by up to a quarter, or by 0.04 × 10²¹ V/m² where it is small.", "At Sn the asymmetry comes out as 0.00. Only Vzz is given as a value, and it shows only that the gradient is near zero, since in a metal so small a one may be mostly the k-mesh's noise.", "The remaining notes are on the crystal's structure and ground state.", "The magnetic order is undecided, since the lowest states are too close to rank with confidence. DFT often gives a metal weak moments that the real one lacks, so this one's may not be real."]}, "run_times": {"this_property": ["r²SCAN single point with electric field gradients (32 atoms, 128 k-points, spin-polarised): 2.9 min on 16 vCPUs (Intel Xeon).", "r²SCAN single point with electric field gradients on a coarser k-mesh as a check (32 atoms, 64 k-points, spin-polarised): 2.5 min on 4 vCPUs (Intel Xeon).", "Together these used 56 vCPU-minutes."]}}